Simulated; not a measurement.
{"formula": "C10H11NO2", "space_group": "P2_1", "property": "effective masses", "method": {"name": "r²SCAN+rVV10 without spin–orbit coupling or phonons, as the bare bands' conductivity masses, averaged over each edge's carriers at 300 K", "program": "The DFT code and BoltzTraP2 26.3.1"}, "notes": ["A carrier's mass is the harmonic mean over directions.", "The distance to the next band is the least at one k-point, among the states within 0.1 eV of the edge.", "A density-of-states mass gives the effective density of states at 300 K, and can lie under the conductivity mass where a band isn't parabolic.", "Values are capped at 50 mₑ. A heavier mass is only rough, and the interpolation's noise can make it far too light.", "Coordinates of k are in the reciprocal axes of the conventional cell.", "The remaining notes are on the crystal's structure and ground state.", "In a crystal of molecules, the gap in r²SCAN+rVV10 was typically 35 to 45% narrower than by G₀W₀ in our tests."], "structure": {"cell": {"a": 8.286, "b": 5.482, "c": 9.58, "beta": 108.26}, "sites": [["C", "2a", 0.0481, 0.0066, 0.2956], ["C", "2a", 0.0609, 0.7622, 0.3553], ["C", "2a", 0.1538, 0.8554, 0.0854], ["C", "2a", 0.1686, 0.0474, 0.2059], ["C", "2a", 0.3183, 0.7197, 0.1448], ["C", "2a", 0.3756, 0.509, 0.0864], ["C", "2a", 0.3776, 0, 0.6735], ["C", "2a", 0.4179, 0.8367, 0.266], ["C", "2a", 0.406, 0.2706, 0.6487], ["C", "2a", 0.4434, 0.9304, 0.8361], ["H", "2a", 0.0416, 0.7414, 0.0704], ["H", "2a", 0.0818, 0.5322, 0.7787], ["H", "2a", 0.0712, 0.1396, 0.3844], ["H", "2a", 0.1433, 0.9408, -0.0205], ["H", "2a", 0.1528, 0.2338, 0.1649], ["H", "2a", 0.2424, 0.9576, 0.6296], ["H", "2a", 0.3195, 0.3848, 0.687], ["H", "2a", 0.3667, 0.0227, 0.8953], ["H", "2a", 0.3807, 0.3126, 0.5325], ["H", "2a", 0.4335, 0.7344, 0.8519], ["H", "2a", 0.443, 0.8907, 0.6123], ["O", "2a", 0.2853, 0.4009, 0.9756], ["O", "2a", 0.3448, 0.0313, 0.3054], ["N", "2a", 0.0727, 0.5664, 0.4019]], "relaxed_in": "r²SCAN+rVV10", "starting_structure": "a measured one from the Crystallography Open Database"}, "values": {"electron_mass_mₑ": 7.1, "electron_masses_by_direction_mₑ": {"along b": 4.0, "along a": 7.2, "normal to the ab plane": 29}, "electron_density_of_states_mass_mₑ": 8.8, "effective_density_of_conduction_states_at_300_K_per_cm3": 6.5e+20, "conduction_bottom_at": "near k = (0.5, 0.36, −0.5)", "distance_to_the_next_conduction_band_eV": 0.0, "hole_mass_mₑ": 45, "hole_masses_by_direction_mₑ": {"along b": 21, "at 16° from c": "over 50", "at 16° from the normal to the bc plane": "over 50"}, "hole_density_of_states_mass_mₑ": 19, "effective_density_of_valence_states_at_300_K_per_cm3": 2e+21, "valence_top_at": "Γ", "distance_to_the_next_valence_band_eV": 0.0}, "ground_state": {"method": "r²SCAN+rVV10", "program": "dft", "energy_above_hull_meV_per_atom": 206, "magnetic_order": "none"}, "notes_on_the_results": {"notes": ["Holes, whose edge lies at Γ: 20.8 mₑ along b, 78 at 16° from c and 160 at 16° from the normal to the bc plane, with a harmonic mean of 44.7. Their density-of-states mass, with all bands and valleys, is 18.7 mₑ. At the edge's own wavevector, the next band lies 0.15 eV lower. Among the states within 0.1 eV of the edge, that vertical distance falls to zero.", "The remaining notes are on the crystal's structure and ground state.", "Its volume ends 9% smaller than in the measured structure from which it began. The calculation leaves out thermal and zero-point expansion."], "on_the_method": {"known_error": "We have no test on crystals of molecules or on bands as narrow as its electrons' and holes', whose masses depend strongly on the functional, and whose real carriers often hop as small polarons."}}, "run_times": {"this_property": ["r²SCAN+rVV10 single point with band energies, 7 runs (48 atoms, 32 k-points): from 9 s (bands at 2 k-points) to 64 s (bands at 320 k-points) on 16 vCPUs (AMD EPYC), summing to 3.6 min.", "BoltzTraP2, band interpolation and Boltzmann transport (48 atoms, 6 bands, 424 irreducible k-points): 18 s on 4 vCPUs (AMD EPYC).", "Together these used 60 vCPU-minutes."]}}